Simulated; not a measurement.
{"material": "amorphous Ta₇₀Hf₂₂Nb₈ oxide", "family": "optical oxide films and glasses", "design": {"base": "Ta", "second": "Hf", "second_percent": 22, "third": "Nb", "third_percent": 8, "fourth": null, "fourth_percent": 0}, "nominal_atomic_percent": {"Hf": 6.49, "Nb": 2.36, "O": 70.5, "Ta": 20.65}, "method": "One cell of this glass, which learned potentials quenched from the melt and DFT then relaxed. One cell's values scatter about the glass's. Springs kept the hot anions from pairing. So fast a quench leaves more disorder than a real glass has, and the composition may really crystallise or unmix. VASP then calculated the cells in r²SCAN+rVV10 at one k-point, without spin. A cell counts as relaxed if no force is over 0.15 eV/Å. A learned potential proposes how the ions follow a strain or a field, and directions in which it slides are pinned. That can leave one cell's modulus a fifth too high. The moduli are Voigt's averages, an upper bound. Neighbours are counted within 1.32 times the cation's usual distance to its three nearest anions, and their means are over the cations. The mean bond length averages each kind of bond's median. The formation energy is from the elements' crystals and molecules, whose runs had their own cutoff and k-meshes, with no correction. The electrons' responses are plain r²SCAN's. The spectrum is of independent electrons on a finer mesh, with the empty bands raised by HSE06's shift. Tauc's line is fitted where α is 30,000 to 200,000 per cm, and no gap is given where it ends well below the cells' lowest transitions. The index is at 633 nm, from ε∞ in a finite field, with that spectrum's dispersion.", "check_against_measurements": {"summary": "Against measurements on dense films and bulk glasses of oxides and oxynitrides, this method's mean error, and its root-mean-square error in a change, were: density 1% low and 5% (45 cases); Young's modulus 18% low and 21% (29 cases); index 1% high and 3% (34 cases); dielectric constant κ 3% low and 37% (76 cases); Tauc gap 13% low and 23% (31 cases, and 1 with no value). Over amorphous materials of all sorts, they were 1% high and 2% for 50 bond lengths, and 1% high and 13% for 53 coordination numbers. No formation energy or thermal conductivity was compared.", "properties": {"density": {"bar": "met", "least_change_taken_as_resolved": "12%"}, "Young's modulus": {"bar": "missed, with an error in a change of 21% (23% among films), against a bar of 11% and 64% for predicting no change", "least_change_taken_as_resolved": "26%"}, "refractive index": {"bar": "missed, with an error in a change of 4.1% among films, against a bar of 3.5% and 19% for predicting no change", "least_change_taken_as_resolved": "7%"}, "dielectric constant κ": {"bar": "missed, with an error in a change of 37% (45% among films), against a bar of 15% and 90% for predicting no change", "least_change_taken_as_resolved": "57%"}, "Tauc gap": {"bar": "missed, with an error in a change of 23%, against a bar of 9% and 39% for predicting no change", "least_change_taken_as_resolved": "26%"}, "mean bond length": {"bar": "missed, with an error in a change of 2.7% among films, against a bar of 2% and 22% for predicting no change", "least_change_taken_as_resolved": "4%"}, "mean coordination number": {"bar": "missed, with an error in a change of 13% (15% among films), against a bar of 10% and 69% for predicting no change", "least_change_taken_as_resolved": "17%"}}}, "atoms_in_the_cell": {"Hf": 7, "Nb": 2, "O": 69, "Ta": 20}, "density_g_per_cm3": 7.267, "youngs_modulus_gpa": 81.807, "mean_coordination": 5.517, "mean_bond_length_angstrom": 1.977, "formation_energy_ev_per_atom": -3.149, "bulk_modulus_gpa": 63.978, "shear_modulus_gpa": 31.785, "failures": [], "structure_from_the_learned_potential": {"cubic_cell_side_angstrom": 11.278, "positions_angstrom": {"Hf": [[8.664, 7.245, 0.031], [10.87, 4.619, 5.746], [9.069, 10.452, 10.914], [2.824, 4.932, 2.106], [7.729, 8.766, 2.909], [4.2, 7.196, 7.304], [7.005, 2.551, 7.921]], "Nb": [[10.72, 2.927, 3.212], [0.906, 10.248, 3.792]], "O": [[8.898, 4.257, 5.653], [8.647, 10.119, 6.256], [1.609, 4.681, 5.497], [7.882, 1.598, 6.086], [8.006, 3.867, 0.966], [9.608, 10.837, 8.872], [10.75, 8.681, 7.601], [2.594, 3.243, 0.359], [0.389, 8.571, 2.973], [3.42, 1.486, 2.518], [9.542, 6.074, 9.794], [0.768, 1.017, 8.839], [4.654, 4.591, 9.966], [1.27, 9.077, 5.512], [3.121, 9.389, 3.762], [5.963, 0.857, 7.993], [10.897, 9.909, 0.321], [10.751, 3.299, 7.643], [6.923, 6.406, 10.371], [8.521, 7.329, 7.458], [1.416, 11.084, 2.13], [3.267, 2.015, 9.224], [5.97, 6.231, 7.712], [6.152, 2.264, 3.763], [9.133, 7.649, 3.624], [4.2, 10.563, 9.663], [1.948, 0.182, 4.793], [10.516, 11.023, 3.998], [8.889, 1.099, 0.265], [6.708, 2.721, 9.962], [10.166, 6.747, 1.203], [2.844, 11.031, 7.271], [10.072, 3.46, 10.32], [11.19, 1.835, 1.664], [4.21, 5.944, 5.76], [0.052, 2.729, 4.88], [6.284, 3.57, 6.319], [3.714, 6.59, 2.97], [8.839, 8.657, 9.853], [7.028, 4.737, 3.727], [8.097, 4.371, 8.319], [11.008, 5.833, 7.432], [8.725, 1.883, 8.799], [4.346, 8.932, 6.411], [3.764, 2.406, 5.839], [5.139, 4.948, 1.336], [2.657, 8.878, 1.131], [5.031, 7.828, 0.772], [4.705, 0.161, 4.862], [1.698, 9.866, 9.751], [10.342, 4.743, 3.43], [1.475, 3.391, 2.654], [2.991, 5.924, 0.27], [7.045, 10.857, 10.514], [6.867, 9.309, 8.164], [3.81, 3.899, 3.817], [7.446, 6.755, 1.699], [3.17, 4.324, 7.782], [11.16, 6.629, 5.051], [5.76, 8.642, 3.2], [8.958, 2.1, 3.808], [2.114, 0.604, 11.187], [1.206, 4.669, 9.643], [8.354, 9.108, 1.045], [7.892, 10.589, 3.756], [4.192, 7.352, 9.346], [10.416, 0.692, 6.36], [1.216, 5.999, 2.497], [2.167, 7.196, 7.366]], "Ta": [[3.402, 10.316, 5.499], [3.021, 3.812, 9.639], [0.6, 7.644, 6.54], [8.911, 0.278, 4.976], [1.465, 10.067, 0.348], [10.867, 6.848, 2.951], [2.557, 0.177, 9.045], [8.896, 9.17, 7.875], [10.423, 1.332, 8.031], [1.846, 1.847, 1.475], [4.369, 1.982, 4.093], [4.642, 6.414, 10.857], [3.34, 4.31, 5.839], [7.566, 6.113, 8.54], [10.744, 4.748, 9.048], [8.397, 2.667, 10.748], [5.964, 10.653, 9.08], [7.508, 3.253, 4.935], [4.072, 8.269, 2.435], [6.864, 5.02, 1.93]]}}, "structure_relaxed_by_dft": {"cubic_cell_side_angstrom": 11.206, "positions_angstrom": {"Hf": [[8.606, 7.201, 0.041], [10.806, 4.606, 5.703], [8.986, 10.383, 10.842], [2.834, 4.835, 2.041], [7.67, 8.674, 2.91], [4.192, 7.139, 7.228], [6.883, 2.488, 7.904]], "Nb": [[10.64, 2.902, 3.176], [0.92, 10.179, 3.781]], "O": [[8.827, 4.29, 5.641], [8.549, 10.069, 6.207], [1.618, 4.605, 5.54], [7.831, 1.611, 6.086], [7.948, 3.84, 0.988], [9.516, 10.775, 8.798], [10.676, 8.652, 7.557], [2.637, 3.213, 0.417], [0.433, 8.5, 2.962], [3.426, 1.431, 2.498], [9.433, 6.029, 9.712], [0.739, 1.066, 8.773], [4.807, 4.579, 9.856], [1.283, 9.06, 5.5], [3.104, 9.352, 3.738], [5.904, 0.755, 7.907], [10.805, 9.808, 0.308], [10.641, 3.288, 7.576], [6.854, 6.395, 10.29], [8.497, 7.241, 7.326], [1.431, 10.988, 2.091], [3.218, 2.13, 9.201], [5.947, 6.166, 7.628], [6.124, 2.298, 3.707], [9.101, 7.571, 3.602], [4.127, 10.561, 9.692], [1.961, 0.236, 4.736], [10.442, 10.959, 3.934], [8.792, 1.067, 0.329], [6.602, 2.616, 9.937], [10.127, 6.704, 1.166], [2.882, 11.053, 7.226], [9.999, 3.414, 10.268], [11.093, 1.774, 1.671], [4.189, 5.957, 5.633], [0.022, 2.704, 4.852], [6.183, 3.548, 6.31], [3.636, 6.528, 2.914], [8.772, 8.589, 9.773], [6.958, 4.775, 3.773], [8.021, 4.294, 8.29], [10.955, 5.827, 7.388], [8.63, 1.867, 8.77], [4.347, 8.905, 6.398], [3.753, 2.398, 5.838], [5.073, 4.907, 1.354], [2.635, 8.775, 1.083], [5.006, 7.781, 0.771], [4.737, 0.165, 4.841], [1.653, 9.851, 9.624], [10.277, 4.732, 3.405], [1.453, 3.33, 2.657], [3.016, 5.709, 0.036], [6.972, 10.748, 10.413], [6.786, 9.125, 8.113], [3.761, 3.864, 3.784], [7.393, 6.701, 1.688], [3.241, 4.478, 7.796], [11.167, 6.593, 4.998], [5.717, 8.512, 3.24], [8.858, 2.107, 3.812], [2.062, 0.617, 11.091], [1.186, 4.644, 9.586], [8.277, 9.05, 1.041], [7.82, 10.518, 3.707], [4.26, 7.408, 9.271], [10.356, 0.674, 6.289], [1.216, 5.904, 2.382], [2.174, 7.186, 7.381]], "Ta": [[3.403, 10.284, 5.486], [3.064, 3.946, 9.702], [0.61, 7.598, 6.534], [8.841, 0.293, 4.919], [1.444, 9.972, 0.296], [10.828, 6.78, 2.921], [2.541, 0.288, 9.002], [8.806, 9.086, 7.805], [10.314, 1.31, 7.967], [1.836, 1.781, 1.489], [4.348, 1.971, 4.073], [4.722, 6.402, 10.728], [3.366, 4.296, 5.872], [7.547, 6.06, 8.459], [10.66, 4.698, 8.989], [8.308, 2.619, 10.698], [5.864, 10.491, 9.01], [7.449, 3.264, 4.936], [4.031, 8.21, 2.431], [6.797, 4.973, 1.964]]}}, "run_times": ["melt and quench on the learned potential PET-MAD-S 1.6 (with VASP's single points, to correct its pressure), 6 runs (98 to 102 atoms): 5,066 to 7,102 s each on 4 vCPUs (AMD EPYC).", "r²SCAN+rVV10 relaxation in VASP, 6 runs (98 to 102 atoms): 432 to 2,226 s each on 16 vCPUs (AMD EPYC, Intel Xeon).", "r²SCAN response to a field in VASP, 4 runs (98 to 102 atoms): 1,561 to 3,405 s each on 16 vCPUs (AMD EPYC, Intel Xeon).", "r²SCAN response to a field in VASP (again, by damped steps, as the Born charges had missed their sum rule) (98 atoms): 2,816 s on 16 vCPUs (Intel Xeon).", "r²SCAN+rVV10 force constants in VASP, 4 runs (98 to 102 atoms): 712 to 918 s each on 16 vCPUs (AMD EPYC, Intel Xeon).", "r²SCAN+rVV10 elastic constants in VASP, 6 runs (98 to 102 atoms): 913 to 2,507 s each on 16 vCPUs (AMD EPYC, Intel Xeon).", "HSE06 levels in VASP, 4 runs (98 to 102 atoms): 233 to 350 s each on 16 vCPUs (Intel Xeon).", "r²SCAN optical spectrum in VASP, 4 runs (98 to 102 atoms): 482 to 874 s each on 16 vCPUs (AMD EPYC, Intel Xeon)."]}